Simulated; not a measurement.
{"formula": "CaRh3Ge6", "space_group": "Cmcm", "property": "optical response and colour of a metal", "method": {"name": "r²SCAN", "program": "dft", "known_error": "In our tests on 21 metals, its reflectance near 633 nm missed the measured one by 4 percentage points in the median, but by 19 to 28 in copper, TiN and AuAl₂, and in an earlier test by 38 in VN."}, "notes": ["The spectrum is that of independent particles, without local fields or spin–orbit coupling. The free electrons' damping isn't calculated, but taken as 0.1 eV. The transitions between bands are smeared by 0.1 eV, and their lifetimes, which would smooth peaks and dips, are left out.", "A reflectance is a flat surface's at normal incidence, and the colour is that of its mirror reflection in daylight. They and ε are means over polarisations. The film is free-standing and has that mean ε, and the sunlight is AM1.5G. The sphere is far smaller than the wavelength, and a value for a range is a mean over photon energy.", "The lowest plasmon is taken as the first energy at which ε₁ rises through zero with an ε₂ under 2, or under 5 if that zero is sharp. The strongest peak of energy loss can lie far higher. Over 8 eV ε₁ often grazes zero, so the plasmon can be many eV wide, and another zero could have counted. Its energy hasn't been tested against measurement."], "structure": {"cell": {"a": 7.279, "b": 24.661, "c": 4.049}, "sites": [["Ca", "4c", 0, 0.0864, 0.25], ["Rh", "4c", 0, 0.5386, 0.25], ["Rh", "8g", 0.2021, 0.7093, 0.25], ["Ge", "4c", 0, 0.2519, 0.25], ["Ge", "4c", 0, 0.6325, 0.25], ["Ge", "8g", 0.184, 0.8352, 0.25], ["Ge", "8g", 0.207, 0.4513, 0.25]], "relaxed_in": "r²SCAN", "starting_structure": "a guess, made by putting other elements into a known structure and scaling its cell"}, "values": {"unscreened_plasma_energy_of_free_electrons_eV": 3.23, "least_unscreened_plasma_energy_over_polarisations_eV": 1.73, "polarisation_of_plasmon_and_onset": "along c", "lowest_plasmon_eV": 17.57, "interband_onset_eV": null, "reflectance_percent": {"450 nm": 48, "550 nm": 47, "633 nm": 50, "650 nm": 50}, "permittivity_at_633_nm": {"ε1": 3.5, "ε2": 19}, "interband_ε2": {"0.5 eV": 41, "0.75 eV": 31, "1 eV": 25, "1.25 eV": 24, "1.5 eV": 22, "2 eV": 18, "3 eV": 16, "5 eV": 11}, "colour_CIELAB": {"L*": 75, "a*": 2, "b*": 0, "C*": 2}, "sunlight_absorbed_by_an_opaque_piece_percent": 47, "daylight_through_a_10_nm_film_percent": 26, "width_of_hyperbolic_range_eV": 0.0, "absorption_of_a_small_sphere_in_water_um2_per_um3": {"400 to 700 nm": 13, "700 to 1350 nm": 5.7}, "mean_interband_ε2_from_800_to_2500_nm": 27}, "ground_state": {"method": "r²SCAN", "program": "dft", "energy_above_hull_meV_per_atom": 113, "magnetic_order": "none"}, "notes_on_the_results": {"notes": ["The free electrons' plasma energy is 3.23 eV (2.8 along a, 1.7 along b and 4.5 along c). The plasmon is given for light polarised along c, where the crystal conducts best. That polarisation's ε₁ first rises through zero at 1.02 eV, but with an ε₂ of 23 that is too damped to count as a plasmon. The lowest zero that is sharp, or has little loss, is the plasmon at 17.57 eV.", "For light polarised along c, the ε₂ of the transitions between bands is already over 1 at 0.3 eV, the lowest energy that is looked at, so no onset is given. A clear window, in which it stays under 1 just above the plasmon, is looked for only where the plasmon lies under 5 eV.", "At 633 nm, by axis, ε is 9.6 + 13i along a, 1.2 + 28i along b and −0.38 + 15i along c. Depending on the polarisation, it reflects 42% along a, 58% along b and 49% along c, a contrast of 17 points by the unrounded values.", "The absorption of a small sphere of it in water has no strong, clear peak between 0.5 and 5 eV, but rises to 48 μm² per μm³ by 5 eV. The sphere's plasmon needs ε₁ near −3.5 and a small ε₂.", "From 0.3 eV, the lowest energy that is looked at, to 1.35 eV, ε₁ is negative for one polarisation and positive for another, and that is the widest of several such stretches. But to count as hyperbolic it has to be larger in size than ε₂ in both, and no such range is 0.05 eV wide. Within that stretch it comes nearest at 0.62 eV, where ε is −17 + 57i along a, 22 + 26i along b and −24 + 29i along c."]}, "run_times": {"this_property": ["r²SCAN single point with independent-particle optics (20 atoms, 168 k-points, 84-point k-mesh for the optics, 293 bands, k·p interpolation between the k-points): 98 s on 16 vCPUs (Intel Xeon)."]}}